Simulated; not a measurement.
{"formula": "CuGa3As2Te2", "space_group": "P-4m2", "property": "surface energy and band edges", "of": {"face": "(1 0 1)", "terminations": ["As, with Ga at 0.46 Å and Te at 0.94 Å beneath it as cut", "Ga, with As at 0.45 Å and Cu at 0.91 Å beneath it as cut"]}, "method": {"name": "r²SCAN+rVV10 on a slab", "program": "dft"}, "notes": ["The cut breaks 3.9 Ga–As (2.47 Å), 2.0 Cu–Te (2.53 Å) and 2.0 Ga–Te (2.62 Å) bonds per nm², for the two new faces together.", "The slab's two sides differ, so its energy and stress are their means, and any pair of numbers is in the order of the terminations.", "The slab is bare and stoichiometric. A learned potential (PET-OMat) chose its cut.", "The values leave out spin–orbit coupling.", "The remaining notes are on the crystal's structure and ground state.", "r²SCAN+rVV10 puts Cu's and Ag's filled d levels too high, so such a compound's gap is typically 0.6 to 1.1 eV too narrow, and can close.", "With spin–orbit coupling a gap in r²SCAN+rVV10 is usually too narrow, so it needn't be nearer the real one than the gap without."], "caution": "Some of these results are doubtful; see the notes after them.", "values": {"mean_surface_energy_J_per_m2": null, "ionisation_energy_eV": null, "electron_affinity_eV": null}, "structure": {"cell": {"a": 4.098, "c": 11.733}, "sites": [["Cu", "1a", 0, 0, 0], ["Ga", "1d", 0, 0, 0.5], ["Ga", "2f", 0.5, 0.5, 0.2653], ["As", "2g", 0, 0.5, 0.3822], ["Te", "2g", 0, 0.5, 0.8742]], "relaxed_in": "r²SCAN+rVV10", "starting_structure": "a calculated one, made by putting other elements into a structure from the Materials Project or the Crystallography Open Database and relaxing it with the learned potential PET-OMat", "slab": {"atoms": 40, "thickness_A": 19.3, "surface_cell": {"a": 4.1, "b": 12.43, "gamma": 90.0}}}, "ground_state": {"method": "r²SCAN+rVV10", "program": "dft", "energy_above_hull_meV_per_atom": 16, "magnetic_order": "none"}, "notes_on_the_results": {"notes": ["As cut, the slab seems to have an electric field inside, from a polar cut or from charge that passes between its sides, and it wasn't relaxed. Another termination of this face needn't have one. Such a field tilts a slab's levels, and makes its energy depend on its thickness. So its figures are unreliable, and none is given as a value."], "on_the_method": {"known_error": "None applies, since it gives no value."}}, "run_times": {"this_property": ["The learned potential PET-OMat, first guess at the structure, which DFT may not use (8 atoms): 8 s on 4 vCPUs (AMD EPYC).", "The learned potential PET-OMat, screening and relaxations of candidate slabs, 4 runs (at most 128 atoms): from 27 s (1 face) to 3.5 min (14 faces) on 16 vCPUs, summing to 5.3 min.", "r²SCAN+rVV10 relaxation in a fixed cell (16 atoms, 16 k-points, cell with vacuum, 5 steps): 25 s on 4 vCPUs (Intel Xeon 6975P-C).", "r²SCAN+rVV10 relaxation in a fixed cell, 6 runs (cell with vacuum): from 43 s (32 atoms, 16 k-points, 5 steps) to 4.0 min (40 atoms, 36 k-points, 6 steps) on 16 vCPUs (AMD EPYC), summing to 11 min.", "r²SCAN+rVV10 single point, 9 runs: from 13 s (16 atoms, 9 k-points, cell with vacuum) to 3.8 min (8 atoms, 1,190 k-points) on 4 vCPUs, summing to 8.3 min.", "r²SCAN+rVV10 single point, 12 runs (cell with vacuum): from 19 s (40 atoms, 3 k-points) to 2.8 min (40 atoms, 70 k-points) on 16 vCPUs (AMD EPYC), summing to 17 min.", "r²SCAN+rVV10 single point with band energies, 2 runs (cell with vacuum): 41 s (32 atoms, 25 k-points, bands at 17 k-points) and 4.1 min (64 atoms, 10 k-points, bands at 18 k-points) on 16 vCPUs (AMD EPYC).", "r²SCAN+rVV10 single point with band energies (8 atoms, 147 k-points, bands at 1 k-point): 10 s on 4 vCPUs (AMD EPYC).", "HSE06 single point with band energies (8 atoms, 147 k-points, bands at 3 k-points): 2.0 min on 16 vCPUs (Intel Xeon).", "HSE06 single point, 4 runs: from 61 s (8 atoms, 147 k-points) to 79 min (40 atoms, 3 k-points, cell with vacuum) on 16 vCPUs, summing to 96 min.", "Together these used 37 vCPU-hours.", "These runs were for 5 cuts of its faces together."]}}